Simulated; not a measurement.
{"formula": "Hf2PdZn3", "space_group": "P6/mmm", "property": "optical response and colour of a metal", "method": {"name": "r²SCAN", "program": "dft", "known_error": "In our tests on 21 metals, its reflectance near 633 nm missed the measured one by 4 percentage points in the median, but by 19 to 28 in copper, TiN and AuAl₂, and in an earlier test by 38 in VN."}, "notes": ["The spectrum is that of independent particles, without local fields or spin–orbit coupling. The free electrons' damping isn't calculated, but taken as 0.1 eV. The transitions between bands are smeared by 0.1 eV, and their lifetimes, which would smooth peaks and dips, are left out.", "A reflectance is a flat surface's at normal incidence, and the colour is that of its mirror reflection in daylight. They and ε are means over polarisations. The film is free-standing and has that mean ε, and the sunlight is AM1.5G. The sphere is far smaller than the wavelength, and a value for a range is a mean over photon energy.", "The lowest plasmon is taken as the first energy at which ε₁ rises through zero with an ε₂ under 2, or under 5 if that zero is sharp. The strongest peak of energy loss can lie far higher. Over 8 eV ε₁ often grazes zero, so the plasmon can be many eV wide, and another zero could have counted. Its energy hasn't been tested against measurement."], "structure": {"cell": {"a": 8.662, "c": 3.069}, "sites": [["Hf", "1a", 0, 0, 0], ["Hf", "3f", 0.5, 0, 0], ["Pd", "2d", "1/3", "2/3", 0.5], ["Zn", "6m", 0.164, 0.328, 0.5]], "relaxed_in": "r²SCAN", "starting_structure": "a calculated one from the Alexandria database"}, "values": {"unscreened_plasma_energy_of_free_electrons_eV": 4.04, "least_unscreened_plasma_energy_over_polarisations_eV": 3.24, "polarisation_of_plasmon_and_onset": "along c", "lowest_plasmon_eV": 14.24, "interband_onset_eV": null, "reflectance_percent": {"450 nm": 51, "550 nm": 55, "633 nm": 53, "650 nm": 54}, "permittivity_at_633_nm": {"ε1": -1.7, "ε2": 17}, "interband_ε2": {"0.5 eV": 66, "0.75 eV": 46, "1 eV": 27, "1.25 eV": 23, "1.5 eV": 24, "2 eV": 17, "3 eV": 11, "5 eV": 9.6}, "plasmonic_quality_−ε1/ε2_at_633_nm": 0.1, "colour_CIELAB": {"L*": 78, "a*": -1, "b*": 3, "C*": 4}, "sunlight_absorbed_by_an_opaque_piece_percent": 41, "daylight_through_a_10_nm_film_percent": 27, "width_of_hyperbolic_range_eV": 0.0, "absorption_of_a_small_sphere_in_water_um2_per_um3": {"400 to 700 nm": 18, "700 to 1350 nm": 5.9}, "mean_interband_ε2_from_800_to_2500_nm": 34}, "ground_state": {"method": "r²SCAN", "program": "dft", "energy_above_hull_meV_per_atom": 51, "magnetic_order": "none"}, "notes_on_the_results": {"notes": ["The free electrons' plasma energy is 4.04 eV (3.2 across c and 5.3 along c). The plasmon is given for light polarised along c, where the crystal conducts best. That polarisation's ε₁ first rises through zero at 3.83 eV, but with an ε₂ of 5.8 that is too damped to count as a plasmon. The lowest zero that is sharp, or has little loss, is the plasmon at 14.24 eV.", "Up to 8 eV, the mean ε₂ of the transitions between bands has local peaks of 11 at 4.8 eV and 9.5 at 6.2 eV. For light polarised along c, the ε₂ of the transitions between bands is already over 1 at 0.3 eV, the lowest energy that is looked at, so no onset is given. A clear window, in which it stays under 1 just above the plasmon, is looked for only where the plasmon lies under 5 eV.", "At 633 nm, by axis, ε is 0.89 + 16i across c and −7.0 + 18i along c. Depending on the polarisation, it reflects 49% across c and 61% along c, a contrast of 12 points.", "Between 0.5 and 5 eV, a small sphere of it in water absorbs with its most prominent peak at 3.88 eV, where its cross-section for each volume is 46 μm² per μm³ and ε is 0.42 + 5.7i for the polarisation that absorbs most. The sphere's plasmon needs ε₁ near −3.5 and a small ε₂.", "From 5.68 eV to 6.18 eV, ε₁ is negative for one polarisation and positive for another, and that is the widest of several such stretches. But to count as hyperbolic it has to be larger in size than ε₂ in both, and no such range is 0.05 eV wide. Within that stretch it comes nearest at 5.82 eV, where ε is 1.3 + 7.1i across c and −1.4 + 7.5i along c."]}, "run_times": {"this_property": ["r²SCAN single point with independent-particle optics (12 atoms, 350 k-points, 199 bands, k·p interpolation between the k-points): 3.4 min on 4 vCPUs (Intel Xeon)."]}}